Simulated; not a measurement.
{"formula": "Nb2RhPt9", "space_group": "P4/mmm", "property": "relaxed structure and formation energy", "method": {"name": "r²SCAN", "program": "our DFT code", "known_error": "On alloys and other crystals with few anions or none in our tests, it missed measured formation enthalpies by 0.05 eV per atom and volumes by 1.5% on average. Its competing phases and elements may have used any of our builds. Put on one zero, their energies agreed within 0.13 meV per atom in nine of ten, but about one magnetic run in fifty ended in another state."}, "notes": ["A learned potential took the relaxation's first steps, and DFT finished it. No distortion of lower symmetry was looked for, except any that an order of spins or orbitals brings, so the crystal may be unstable against one.", "The values with spin–orbit coupling rest on a further run, with no atom moved and the spins started along c. All the others leave it out. In our tests on six compounds, our DFT code and VASP differed by 0.01 eV per atom on average in the coupling's effect on the formation energy.", "The hull is built from a list of measured and predicted phases of these elements, in the same method. Most of those were relaxed by a learned potential and then loosely by DFT, which in a few left the potential's cell as it was.", "In our tests the cohesive energies of 22 transition metals missed by 0.4 eV per atom on average, and a compound carries its elements' errors in proportion.", "The states at the Fermi level are averaged over about 0.1 eV.", "A label such as Pt1 counts that element's sites, in the structure's order.", "The formation energy is relative to bcc Nb, fcc Rh and fcc Pt.", "Our list of phases has no other structure of this formula, so none was compared.", "The magnetic orders were compared without spin–orbit coupling, which is strong on Rh, and can change which is lowest."], "caution": "Some of these results are doubtful; see the notes after them.", "values": {"formation_energy_eV_per_atom": -0.47, "energy_above_hull_meV_per_atom": 65, "cohesive_energy_eV_per_atom": 6.26, "band_gap_eV": 0.0, "states_at_fermi_level_per_eV_per_atom": 0.62, "unenhanced_sommerfeld_coefficient_mJ_per_K2_per_mol_of_atoms": 1.47, "density_g_per_cm3": 18.33, "volume_Å3_per_atom": 15.43, "magnetic_order": "antiferromagnetic", "kind_of_order_is_decided_in_this_method": true, "net_moment_μB_per_formula_unit": 0.0, "formation_energy_with_spin_orbit_eV_per_atom": -0.454, "band_gap_with_spin_orbit_eV": 0.0, "states_at_fermi_level_with_spin_orbit_per_eV_per_atom": 0.63, "dimensions_of_bonding": 3, "is_polar": false, "nearest_neighbours_Å": {"Nb–Pt": 2.69, "Pt–Pt": 2.77, "Rh–Pt": 2.8}, "neighbours": {"Nb": "12 Pt (4 at 2.69, 4 at 2.81 and 4 at 2.86 Å) [cuboctahedron]", "Rh": "12 Pt (4 at 2.80 and 8 at 2.82 Å) [cuboctahedron]", "Pt1": "4 Rh at 2.80 Å and 8 Pt at 2.82 Å [cuboctahedron]", "Pt2": "8 Pt (4 at 2.78 and 4 at 2.80 Å) and 4 Nb at 2.86 Å [cuboctahedron]", "Pt3": "8 Pt (4 at 2.77 and 4 at 2.78 Å) and 4 Nb at 2.81 Å [cuboctahedron]", "Pt4": "2 Nb at 2.69 Å, 8 Pt (2 at 2.77, 4 at 2.80 and 2 at 2.82 Å) and 2 Rh at 2.82 Å [cuboctahedron]"}, "shortest_distances_of_other_pairs_Å": {"Nb–Rh": 3.82, "Nb–Nb": 3.97, "Rh–Rh": 3.97}, "lowest_mixture_of_other_formulas": [{"formula": "NbRhPt4", "space_group": "Cmmm", "share_of_atoms": 0.5, "formation_energy_eV_per_atom": -0.533, "structure_is_by_analogy": true}, {"formula": "NbPt8", "space_group": "I4/mmm", "share_of_atoms": 0.3, "formation_energy_eV_per_atom": -0.415, "structure_is_by_analogy": true}, {"formula": "NbPt3", "space_group": "Pmmn", "share_of_atoms": 0.2, "formation_energy_eV_per_atom": -0.724, "structure_is_from": "the Materials Project"}], "energy_above_that_mixture_meV_per_atom": 65}, "structure": {"cell": {"a": 3.967, "c": 11.769}, "sites": [["Nb", "2g", 0, 0, 0.3244], ["Rh", "1a", 0, 0, 0], ["Pt", "1c", 0.5, 0.5, 0], ["Pt", "2e", 0, 0.5, 0.5], ["Pt", "2h", 0.5, 0.5, 0.3347], ["Pt", "4i", 0, 0.5, 0.1698]], "relaxed_in": "r²SCAN", "before_relaxation": {"source": "a calculated one from the Alexandria database", "space_group": "P4/mmm", "cell": {"a": 3.99, "c": 11.915}, "sites": [["Nb", "2g", 0, 0, 0.325], ["Rh", "1a", 0, 0, 0], ["Pt", "1c", 0.5, 0.5, 0], ["Pt", "2e", 0, 0.5, 0.5], ["Pt", "2h", 0.5, 0.5, 0.3353], ["Pt", "4i", 0, 0.5, 0.1699]]}}, "notes_on_the_results": {"notes": ["Only some starts reach its moments, and DFT often gives such a metal moments that the real one lacks, so this one's may not be real."]}, "run_times": {"relaxation_and_ground_state": ["The learned potential PET-MAD, first guess at the structure, which DFT may not use (12 atoms): 16 s on 4 vCPUs (Intel Xeon).", "Our DFT code, r²SCAN single point, 11 runs (12 atoms): from 11 s (196 k-points, light settings) to 36 s (800 k-points) on 4 vCPUs (Intel Xeon), summing to 3.6 min.", "Our DFT code, r²SCAN single point, 6 runs (24 atoms, spin-polarised): from 9 s (100 k-points, light settings) to 75 s (400 k-points) on 16 vCPUs, summing to 2.4 min.", "Our DFT code, r²SCAN relaxation, 3 runs (12 atoms): from 6 s (196 k-points, 2 steps) to 15 s (800 k-points, 5 steps) on 16 vCPUs (AMD EPYC), summing to 29 s.", "Our DFT code, r²SCAN single point (24 atoms, 280 k-points, spin-polarised): 9.6 min on 16 vCPUs (AMD EPYC).", "Our DFT code, r²SCAN single point with band energies (24 atoms, 400 k-points, bands at 117 k-points, spin-polarised): 73 s on 16 vCPUs (AMD EPYC).", "Our DFT code, r²SCAN single point with density of states (24 atoms, 60 k-points, 480-point k-mesh for the density of states, spin-polarised): 32 s on 16 vCPUs (AMD EPYC).", "Our DFT code, r²SCAN+SOC single point with density of states (24 atoms, 60 k-points, 480-point k-mesh for the density of states): 3.8 min on 16 vCPUs (Intel Xeon).", "Together these used 5.0 vCPU-hours."]}}